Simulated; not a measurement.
{"formula": "Sc2Co3Pt", "space_group": "P6_3/mmc", "property": "magnetic ground state among collinear orders", "method": {"name": "r²SCAN", "program": "dft", "known_error": "On metals of V to Ni other than oxides and halides in our tests, it told rightly whether a magnet has a net moment or is an antiferromagnet in 82 of 96, made strong magnets' net moments 14% too large on average, and gave moments to 13 of 22 that have no magnetic order. Its competing phases and elements may have used any of our builds. Put on one zero, their energies agreed within 0.13 meV per atom in nine of ten, but about one magnetic run in fifty ended in another state."}, "notes": ["The moments are spins alone, and a site's is that within a sphere whose radius is about 0.4 of its atom's shortest bond.", "The values with spin–orbit coupling rest on a further run, with no atom moved and the spins started along c. All the others leave it out.", "Moments that are too large can reverse the polarisation's sign, as they do in iron.", "r²SCAN puts the magnetic metals Cr, Fe and Co too low in energy beside many of their compounds, so one that has been made can seem unstable, most of all where that element is among its competing phases.", "In our tests r²SCAN made most magnetic metals' net moments too large, a few by over half. A weak moment can be several times too large, and even a large one may not be real."], "caution": "Some of these results are doubtful; see the notes after them.", "structure": {"cell": {"a": 4.816, "c": 8.771}, "sites": [["Sc", "4f", "1/3", "2/3", 0.0767], ["Co", "6h", 0.8299, 0.6598, 0.25], ["Pt", "2a", 0, 0, 0]], "relaxed_in": "r²SCAN", "starting_structure": "a calculated one from the Alexandria database"}, "values": {"magnetic_order": "ferromagnetic", "kind_of_order_is_decided_in_this_method": true, "net_moment_μB_per_formula_unit": 3.45, "magnetisation_T": 0.46, "site_moments_μB": {"Sc": -0.35, "Co": 1.66, "Pt": 0.07}, "spin_polarisation_at_fermi_level_percent": -29, "with_spin_orbit": {"sizes_of_spin_moments_μB": {"Sc": 0.34, "Co": 1.69}, "net_spin_moment_μB_per_formula_unit": 3.6}, "without_it_on_the_same_k_points": {"sizes_of_spin_moments_μB": {"Sc": 0.34, "Co": 1.68}, "net_spin_moment_μB_per_formula_unit": 3.58}, "list_of_orders": [{"order": "parallel spins", "energy_meV_per_magnetic_atom": 0}, {"order": "spins opposed in none of the Co–Co pairs at 2.36 Å, none at 2.46 Å and half at 4.61 Å", "energy_meV_per_magnetic_atom": 15.2}, {"order": "spins opposed in none of the Co–Co pairs at 2.36 Å, none at 2.46 Å and all at 4.61 Å", "energy_meV_per_magnetic_atom": 31}, {"order": "spins opposed in none of the Co–Co pairs at 2.36 Å, 2/3 at 2.46 Å and 1/3 at 4.61 Å", "energy_meV_per_magnetic_atom": 117}]}, "ground_state": {"method": "r²SCAN", "program": "dft", "energy_above_hull_meV_per_atom": 18}, "notes_on_the_results": {"notes": ["By their coarse meshes of k-points, the list's energies can be several meV off.", "The polarisation is averaged over about 0.1 eV, and is negative since it favours the minority spin.", "The opposed moments on Sc are too small to count in the order's name, and over 0.5 μB they would make it ferrimagnetic.", "This is the lowest state found from 12 collinear starts. The list's distances and energies, per Co, are from rougher runs with fewer k-points, on the structure relaxed from parallel spins. With the two compared states relaxed and with the full k-points, the best other state lies 13.4 meV per Co higher. The list leaves out further states, from +140 up."]}}